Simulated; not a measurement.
{"subject": "A step of wet etching: the Ga–O bond of Ga(OH)₂(H₂O)–OSn(OH)₃, attacked in water by OH⁻, with 3 further water molecules", "context": "The cluster is a free molecule that stands for one site of an oxide of In, Ga, Zn or Sn, such as IGZO or ITO, with no lattice to hold it. A metal starts with at most four neighbours here, fewer than it has in many solids, and so may react far more easily than its film. Its levels include its uptake of water, which is taken to be fast, so they aren't like for like with a nonmetal's. It can take up only the case's own few waters, which it shares with any second metal, so it may still have too few. The etchant is met in TMAH, KOH and ammonia baths. Clusters and etchants are crossed systematically, so this needn't be a workable etch, and one step's rate isn't a film's etch rate.", "cluster_smiles": "[OH][Sn]([OH])([OH])[O:2][Ga:1]([OH])([OH])<-[OH2]", "etchant_smiles": "[OH-:3]", "numbered_atoms": "1 is the centre, 2 leaves it, and 3 or an atom like it attacks. Protons on N, O, S and halogens are free to move, so the names are of the starting forms.", "total_charge": -1, "method": {"search": "A learned potential (OrbMol-v2), with a correction for the solvent that we fitted to DFT, searched at random for the complexes, intermediates and saddles, with protons passing directly or by way of the other molecules. It kept only paths on which the named etchant breaks the named bond, though a water may bind the centre too, and which leave the cluster's other bonds whole. So an attack by another of the molecules, on another bond or on a capping group may be faster. It also left out structures with a further bridge to a metal, which can be much lower. Most of that search ran on a quicker network that we taught to copy the potential, which then refined the lowest. A second search tried more of the waters on each metal, and other ways of sharing them and their protons, at the minima and saddles of the likelier paths, and a third did so again at those that then seemed to decide the barrier. DFT converged those that seemed clearly lower, and ωB97M-V chose among them. B3LYP-D4 binds each of a metal's ligands about 10 kJ/mol more weakly than ωB97M-V. That, and its liking for H₃O⁺, were then allowed for in choosing those forms, the paths and the side wells. All structures are closed shells, so no path by way of radicals, or of the solid's own electrons and holes, was searched.", "structures_and_vibrations": "B3LYP-D4 in PySCF, in a C-PCM continuum of water with SMD's radii (but at least 2 Å for metals), then converged the lowest candidates, followed each saddle downhill to both its ends by relaxations in short steps, and gave the vibrations, by differences of its forces. Its basis is def2-SVP on H to F, and def2-TZVP on heavier atoms without the main groups' f functions, with diffuse functions on N, chalcogens and halogens. Every structure, vibration and energy here is from DFT or beyond. ", "energies": "Final energies are single points by PySCF, in the def2-TZVPD basis with density fitting, in SMD's continuum of water at 25 °C, with SMD18's radii for Br and I and at least 2 Å for each metal. Elements past Kr have def2's scalar-relativistic core potentials, and there is no other relativity, no spin–orbit coupling and no counterpoise correction. The second continuum is C-PCM, with 1.2 times the van der Waals radii (1.32 Å for H, and at least 2.4 Å for metals) and no surface tensions. The values in a vacuum are on the same structures. There most ions with two or more negative charges don't bind their last electrons, which only the basis holds in. CCSD(T) is a composite estimate of its basis limit in a vacuum, with ωB97M-V's solvation energy added: Hartree–Fock in quadruple zeta, MP2's correlation extrapolated from triple and quadruple zeta (both by PySCF), and Psi4's DLPNO-CCSD(T) less its local MP2 in triple zeta, with its normal cut-offs, but for a tight one on pairs and looser ones on triples. The bases are jun-cc-pV(n+d)Z for H, B to F and Al to Cl, cc-pwCVnZ for the d block, and aug-cc-pwCVnZ less its highest diffuse shell for the heavier p block, with core potentials from Cu on. The d block's outer cores and the heavier p block's d shells are correlated, and other cores are frozen. On 14 small reactions of ours, the local approximation was 0.014 eV (0.6% of their mean size) from canonical CCSD(T) on average, and at most 0.04 eV (3%), and bound every complex a little too weakly.", "charges_and_bond_orders": "Charges, Wiberg's bond orders (both in intrinsic atomic orbitals) and frontier levels are ωB97M-V's in SMD. Atoms are numbered by their lines in that point's own structure, and angles are in degrees.", "free_energies": "A free energy adds to each method's energy the zero-point and thermal terms of a rigid rotor and harmonic oscillator, with Grimme's free-rotor entropy for soft modes, at 1 mol/L. Each state is the lowest arrangement that was found for it, with no symmetry number or entropy of conformers, so values are for one bond. Changes of conformer and of hydrogen bonds, the moves of protons away from an intermediate's centre or within the reactants' and products' complexes, and a metal's uptake of water are all taken to be fast.", "barriers_and_rates": "The barrier is the largest rise in free energy along the path, from the separate reactants, their complex, or any intermediate that is reached before that rise's top. B3LYP-D4, with estimated thermal terms, judges which minima off the path are so reached. But where such a minimum seemed deep enough to raise the barrier, and its way in lay within about 30 kJ/mol of that top, ωB97M-V at 25 °C settles it for all methods. Every method's barrier is along the path that is lowest by ωB97M-V, which needn't be its own lowest. Rates are Eyring's, with no tunnelling or recrossing. The continuum is that of pure water at 25 °C at every temperature, which is a rough stand-in for a hot or concentrated bath, and its own entropy is counted in the energy. Bringing molecules together costs a gas's entropy here, so a barrier from the separate reactants probably grows too fast with temperature, by roughly 15 kJ/mol in 100 K, and these rates give no reliable activation energy."}, "known_errors": "These calculations missed their check against measurements, in every method. On 31 measured rates of molecules in water, ωB97M-V's barriers are 13 kJ/mol (17%) off on average, which is over a hundredfold in rate. It orders 49 of 53 clearly different pairs of molecules' rates rightly, but its differences are about as far off as the measured ones are large. Against 19 etch rates of Si, Ge and their compounds, each taken as one site's barrier, it's 27 kJ/mol (30%) off, and orders only 16 of 21 clear pairs rightly, so it doesn't predict selectivities. Its 22 activation energies are 30 kJ/mol (51%) too low on average. No molecule tested an oxidation, fluoride's attack on Si, or any bond of Si or Ge but Si–O, and nothing tested HfO₂, ZrO₂, a low-k film or any III–V compound but AlN. For metals, ωB97M-V's barriers are 15 kJ/mol (29%) too low on average for eight exchanges on dissolved Al and Ga. Against nine etch rates of metals' oxides they are 44 (54%) too low, and order only 8 of 14 clear pairs rightly. Water's own path also runs in such a bath, so a barrier above water's doesn't mean that this etchant slows the step. In our own tests, three new searches in place of the one, with an earlier and less thorough way of following them up, moved 102 barriers by 4 kJ/mol (6%) on average, 13 of them by over 10, and by at most 26. Converging and vibrating the structures again in a triple-zeta basis on every atom moved 21 smaller cases' barriers by 1.2 kJ/mol (1.4%) on average, and by at most 4. The forces leave out the grid's response. Adding it, on a finer grid, moved 34 structures' free energies by 0.3 kJ/mol on average (0.4% of a typical barrier), and by at most 3.", "separate_reactants": {"about": "The zero of every level is the cluster alone at 1 mol/L, and the etchant together with its waters at 1 mol/L, each in the continuum. Its metal has taken up no more water there, so the other levels include any that it then binds.", "cluster": {"centre": "Ga2", "centre's_charge": 1.39, "centre's_neighbours": [{"atoms": "Ga2–O5", "group": "O(Sn), which leaves", "length_ang": 1.844, "bond_order": 0.67, "charge": -1.02, "hydrogen_bonds_accepted": 0}, {"atoms": "Ga2–O1", "group": "OH", "length_ang": 1.831, "bond_order": 0.7, "charge": -0.94, "hydrogen_bonds_accepted": 0, "angle_from_the_leaving_atom": 111}, {"atoms": "Ga2–O3", "group": "OH", "length_ang": 1.832, "bond_order": 0.7, "charge": -0.94, "hydrogen_bonds_accepted": 0, "angle_from_the_leaving_atom": 116}, {"atoms": "Ga2–O4", "group": "OH₂", "length_ang": 2.006, "bond_order": 0.39, "charge": -0.7, "hydrogen_bonds_accepted": 0, "angle_from_the_leaving_atom": 103}], "highest_filled_eV": -10.922, "lowest_empty_eV": -0.224}, "etchant_with_its_waters": {"molecules": "OH⁻ + 3 H₂O", "highest_filled_eV": -9.85}}, "mechanism": "hydrolysis, in which the metal's uptake of water isn't counted as a step of its own", "lowest_path_found": [{"point": "the reactants' complex", "molecules": "GaSnH₁₀O₉⁻ + 2 H₂O", "free_energy_at_25_C_kJ_per_mol": {"ωB97M-V": -116.8, "PBE0-D3(BJ)": -100.5, "r²SCAN-D4": -120.6, "LC-ωPBE-D3(BJ)": -106.7, "ωB97M-V in C-PCM": -139.8}, "energy_without_thermal_terms_by_ωB97M-V_kJ_per_mol": -203.7, "centre": "Ga6", "centre's_charge": 1.36, "centre's_neighbours": [{"atoms": "Ga6–O5", "group": "OH(Sn), which leaves", "length_ang": 1.922, "bond_order": 0.48, "charge": -0.84, "hydrogen_bonds_accepted": 0}, {"atoms": "Ga6–O7", "group": "OH", "length_ang": 1.847, "bond_order": 0.66, "charge": -0.94, "hydrogen_bonds_accepted": 1, "angle_from_the_leaving_atom": 103}, {"atoms": "Ga6–O8", "group": "OH", "length_ang": 1.837, "bond_order": 0.71, "charge": -0.93, "hydrogen_bonds_accepted": 0, "angle_from_the_leaving_atom": 111}, {"atoms": "Ga6–O10", "group": "OH", "length_ang": 1.869, "bond_order": 0.62, "charge": -0.89, "hydrogen_bonds_accepted": 1, "angle_from_the_leaving_atom": 99}]}, {"point": "saddle 1", "what": "Between the two ends of its descents, Ga6–O5 breaks.", "unstable_mode_per_cm": "45i", "that_mode_mostly_changes": ["O5–Ga6"], "free_energy_at_25_C_kJ_per_mol": {"ωB97M-V": -94.6, "PBE0-D3(BJ)": -75.3, "r²SCAN-D4": -100.6, "LC-ωPBE-D3(BJ)": -83.0, "ωB97M-V in C-PCM": -112.2}, "energy_without_thermal_terms_by_ωB97M-V_kJ_per_mol": -179.9, "centre": "Ga6", "centre's_charge": 1.32, "centre's_neighbours": [{"atoms": "Ga6–O5", "group": "OH(Sn), which leaves", "length_ang": 2.694, "bond_order": 0.13, "charge": -0.89, "hydrogen_bonds_accepted": 0}, {"atoms": "Ga6–O7", "group": "OH", "length_ang": 1.886, "bond_order": 0.57, "charge": -0.87, "hydrogen_bonds_accepted": 1, "angle_from_the_leaving_atom": 77}, {"atoms": "Ga6–O8", "group": "OH", "length_ang": 1.879, "bond_order": 0.64, "charge": -0.97, "hydrogen_bonds_accepted": 0, "angle_from_the_leaving_atom": 176}, {"atoms": "Ga6–O10", "group": "OH", "length_ang": 1.89, "bond_order": 0.55, "charge": -0.84, "hydrogen_bonds_accepted": 2, "angle_from_the_leaving_atom": 77}, {"atoms": "Ga6–O12", "group": "OH", "length_ang": 1.853, "bond_order": 0.67, "charge": -0.95, "hydrogen_bonds_accepted": 0, "angle_from_the_leaving_atom": 76}]}, {"point": "the products' complex", "molecules": "SnH₈O₆ + GaH₄O₄⁻ + H₂O", "free_energy_at_25_C_kJ_per_mol": {"ωB97M-V": -104.6, "PBE0-D3(BJ)": -90.0, "r²SCAN-D4": -110.1, "LC-ωPBE-D3(BJ)": -93.7, "ωB97M-V in C-PCM": -120.0}, "energy_without_thermal_terms_by_ωB97M-V_kJ_per_mol": -190.3, "centre": "Ga6", "centre's_charge": 1.36, "centre's_neighbours": [{"atoms": "Ga6–O5", "group": "OH(Sn), which leaves", "length_ang": 3.841, "bond_order": 0, "charge": -0.98, "hydrogen_bonds_accepted": 0}, {"atoms": "Ga6–O7", "group": "OH", "length_ang": 1.875, "bond_order": 0.58, "charge": -0.87, "hydrogen_bonds_accepted": 2}, {"atoms": "Ga6–O8", "group": "OH", "length_ang": 1.869, "bond_order": 0.61, "charge": -0.9, "hydrogen_bonds_accepted": 1}, {"atoms": "Ga6–O10", "group": "OH", "length_ang": 1.851, "bond_order": 0.69, "charge": -0.94, "hydrogen_bonds_accepted": 0}, {"atoms": "Ga6–O12", "group": "OH", "length_ang": 1.871, "bond_order": 0.6, "charge": -0.89, "hydrogen_bonds_accepted": 1}]}], "barrier": {"at_25_C_kJ_per_mol": {"ωB97M-V": 22.2, "LC-ωPBE-D3(BJ)": 23.8, "ωB97M-V in C-PCM": 27.6}, "range_over_the_methods_kJ_per_mol": 7.7, "that_range_as_percent_of_ωB97M-V's_barrier": 35, "by_ωB97M-V_it_runs": "from the reactants' complex to saddle 1", "its_parts_by_ωB97M-V_kJ_per_mol": {"energy_in_a_vacuum": 33.2, "the_continuum": -9.4, "zero_point_energy": -4.0, "thermal_enthalpy": -2.1, "minus_T_times_entropy": 4.5}, "the_same_rise_by_the_structures'_B3LYP-D4_kJ_per_mol": 26.6}, "rates": [{"celsius": 25, "barrier_by_ωB97M-V_kJ_per_mol": 22.2, "log10_of_the_rate_per_second_with_1_mol_per_L_of_etchant": {"ωB97M-V": 8.9, "PBE0-D3(BJ)": 8.4, "r²SCAN-D4": 9.3, "LC-ωPBE-D3(BJ)": 8.6, "ωB97M-V in C-PCM": 8.0}}, {"celsius": 80, "barrier_by_ωB97M-V_kJ_per_mol": 22.9, "log10_of_the_rate_per_second_with_1_mol_per_L_of_etchant": {"ωB97M-V": 9.5, "PBE0-D3(BJ)": 9.0, "r²SCAN-D4": 9.8, "LC-ωPBE-D3(BJ)": 9.2, "ωB97M-V in C-PCM": 8.7}}], "net_reaction": {"about": "That bond's reaction with the neutral reagent, between separate molecules in the continuum with no explicit water, each at 1 mol/L but for water, which is pure. Against eight measured equilibria, ωB97M-V's net reactions are 28 kJ/mol (109%) too favourable for the four in which HF replaces a borate's OH, and 6 (47%) off on average for the rest.", "smiles": "O + [OH][Ga]([OH])(<-[OH2])[O][Sn]([OH])([OH])[OH] >> [OH][Ga]([OH])([OH])<-[OH2] + [OH][Sn]([OH])([OH])[OH]", "free_energy_at_25_C_kJ_per_mol": {"ωB97M-V": -2.6, "PBE0-D3(BJ)": 0.6, "r²SCAN-D4": 1.3, "LC-ωPBE-D3(BJ)": -0.8, "CCSD(T)": -0.9, "ωB97M-V in C-PCM": 2.8}, "energy_without_thermal_terms_by_ωB97M-V_kJ_per_mol": 31.8}, "starts_in_the_search": 12418, "series": ["Ga(OH)₂(H₂O) bound to a metal through O, in which what changes is the group that leaves", "Ga(OH)₂(H₂O)–OSn(OH)₃ with each etchant"], "structures_ang": {"the separate cluster": ["O -2.381 1.336 1.273", "Ga -0.571 1.055 1.256", "O 0.352 1.972 2.545", "O -0.323 -0.885 1.705", "O 0.093 1.187 -0.459", "Sn 0.499 -0.240 -1.719", "O -0.702 -0.440 -3.279", "O 2.225 -0.021 -2.659", "O 0.503 -1.881 -0.553", "H -2.714 1.474 2.173", "H 1.310 1.914 2.405", "H 0.316 -1.042 2.421", "H -0.012 -1.418 0.903", "H -1.635 -0.501 -3.011", "H 2.954 0.146 -2.037", "H 0.086 -2.656 -0.966"], "the reactants' complex": ["O -1.849 -1.819 -0.177", "Sn 0.086 -1.280 0.272", "O 0.725 -3.175 -0.137", "O -0.102 -1.391 2.310", "O -0.765 0.692 0.440", "Ga 0.196 2.285 -0.042", "O 1.680 2.232 1.056", "O -0.866 3.773 0.130", "O 1.958 -0.450 0.423", "O 0.516 1.912 -1.846", "O 0.291 -0.711 -1.905", "O -2.150 -1.484 -2.805", "O 0.679 1.029 3.446", "H -2.012 -2.737 0.093", "H 1.684 -3.239 -0.008", "H 0.431 -2.121 2.662", "H 2.035 1.326 0.902", "H -0.949 4.042 1.057", "H 1.340 2.300 -2.176", "H 2.438 -0.544 -0.414", "H -1.698 0.693 0.173", "H -0.540 -0.927 -2.404", "H 0.417 0.289 -1.984", "H -2.749 -0.742 -2.981", "H -2.211 -1.645 -1.822", "H 0.405 0.161 3.065", "H 1.012 1.531 2.671"], "saddle 1": ["O -1.697 0.164 -0.684", "Sn -0.273 1.811 -0.240", "O -1.385 2.072 1.473", "O 1.002 3.393 -0.050", "O 0.962 0.405 0.587", "Ga 0.962 -2.210 -0.060", "O 1.372 -1.364 -1.696", "O 0.853 -4.044 -0.456", "O -1.488 2.833 -1.510", "O -0.817 -1.904 0.503", "O 0.742 1.044 -2.044", "O 2.298 -2.072 1.216", "O -1.386 -0.379 2.783", "H -2.602 0.357 -0.391", "H -1.034 2.811 1.994", "H 1.760 3.148 0.503", "H 1.175 -1.945 -2.445", "H 1.724 -4.407 -0.674", "H -1.352 -2.705 0.398", "H -1.249 3.772 -1.505", "H 0.755 0.342 1.533", "H 0.206 1.138 -2.849", "H 0.990 0.033 -1.949", "H 2.481 -1.134 1.377", "H -1.410 -0.708 -0.217", "H -1.411 0.520 2.374", "H -1.176 -0.972 2.028"], "the products' complex": ["O 1.667 -1.692 2.933", "Sn 0.087 -0.726 2.071", "O -1.186 -2.319 2.026", "O -0.817 0.029 3.748", "O 1.293 0.867 1.722", "Ga 0.721 1.374 -2.041", "O -0.047 2.085 -0.485", "O -0.663 0.502 -2.944", "O -1.481 0.326 0.805", "O 1.628 2.629 -3.055", "O 0.663 -1.578 0.084", "O 1.932 0.055 -1.499", "O -1.651 -1.353 -1.333", "H 1.384 -2.556 3.271", "H -1.769 -2.288 2.800", "H -0.341 0.816 4.054", "H -0.343 3.002 -0.577", "H -0.379 0.180 -3.812", "H -1.036 1.078 0.299", "H -1.791 -0.289 0.096", "H 0.946 1.415 0.989", "H 1.219 -0.943 -0.484", "H -0.149 -1.732 -0.460", "H 2.709 0.437 -1.064", "H 1.040 3.336 -3.359", "H -2.297 -1.943 -1.747", "H -1.338 -0.710 -2.037"]}, "run_times": ["search by a learned potential (OrbMol-v2) plus a model of solvation (27 atoms): 778 s on 32 vCPUs (Intel Xeon).", "convergence of saddles, with the descents to their ends, by B3LYP-D4 in C-PCM water, in PySCF (27 atoms): 569 s on 16 vCPUs (AMD EPYC).", "relaxation of the lowest candidates by B3LYP-D4 in C-PCM water, in PySCF, 3 runs (27 atoms): 241 to 741 s each on 16 vCPUs (AMD EPYC, Intel Xeon).", "search by a learned potential (OrbMol-v2) plus a model of solvation, 5 runs (11 to 27 atoms): 147 to 865 s each on 16 vCPUs (AMD EPYC).", "vibrations by B3LYP-D4 in C-PCM water, in PySCF, 4 runs (27 atoms): 602 to 704 s each on 32 vCPUs (AMD EPYC, Intel Xeon).", "def2-TZVPD single points in PySCF, in four functionals in SMD water, and in ωB97M-V also in C-PCM and a vacuum, 4 runs (27 atoms): 643 to 787 s each on 8 vCPUs (AMD EPYC).", "relaxation of the lowest candidates by B3LYP-D4 in C-PCM water, in PySCF (16 atoms): 330 s on 8 vCPUs (AMD EPYC).", "vibrations by B3LYP-D4 in C-PCM water, in PySCF (16 atoms): 358 s on 16 vCPUs (Intel Xeon).", "relaxation of the lowest candidates by B3LYP-D4 in C-PCM water, in PySCF, 4 runs (3 to 11 atoms): 17 to 134 s each on 4 vCPUs (AMD EPYC).", "vibrations by B3LYP-D4 in C-PCM water, in PySCF, 4 runs (3 to 11 atoms): 7 to 166 s each on 4 vCPUs (AMD EPYC, Intel Xeon).", "search by a learned potential (OrbMol-v2) plus a model of solvation, 3 runs (3 to 10 atoms): 10 to 220 s each on 4 vCPUs (AMD EPYC).", "def2-TZVPD single points in PySCF, in four functionals in SMD water, and in ωB97M-V also in C-PCM and a vacuum, 5 runs (3 to 16 atoms): 18 to 539 s each on 4 vCPUs (AMD EPYC)."]}